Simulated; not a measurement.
{"formula": "HfCo", "space_group": "Pm-3m", "property": "relaxed structure and ground state", "method": {"name": "revPBE+D3", "program": "dft", "in_general": "The crystal is relaxed with density functional theory in a plane-wave PAW code, using revPBE+D3, with spin. That is revPBE, a GGA functional, with the D3(BJ) correction for dispersion forces. DFT starts from a learned potential's guess (PET-MAD or PET-OMat) where that lies near the starting structure, and from the starting structure too where the guess goes far. A few collinear magnetic orders are tried wherever a moment survives, and the relaxation keeps the starting symmetry unless such an order lowers it. All this is at 0 K, for perfectly ordered crystals, without zero-point energy, spin–orbit coupling or a Hubbard U."}, "caution": "Some of these results are doubtful; see the notes after them.", "values": {"volume_Å3_per_atom": 15.32, "density_g_per_cm3": 12.87, "formation_energy_eV_per_atom": -0.391, "band_gap_eV": 0.0, "magnetic_order": "ferromagnetic", "net_spin_moment_μB_per_formula_unit": 0.9, "largest_atomic_spin_moment_μB": 1.02}, "structure": {"cell": {"a": 3.129}, "sites": [["Hf", "1a", 0, 0, 0], ["Co", "1b", 0.5, 0.5, 0.5]], "relaxed_in": "revPBE+D3", "starting_structure": "a measured one from the Crystallography Open Database", "before_relaxation": {"space_group": "Pm-3m", "cell": {"a": 3.164}, "sites": [["Hf", "1a", 0, 0, 0], ["Co", "1b", 0.5, 0.5, 0.5]]}}, "measured": ["Measured at an unlisted temperature: a = 3.164 Å (Journal of the Less-Common Metals 64, 277, 1979; COD 1525530). The relaxed volume is 3.3% smaller."], "notes_on_the_results": {"notes": ["Relaxed HfCo: space group Pm-3m, 2 atoms in the primitive cell, 15.32 Å³ per atom, 12.87 g/cm³", "Neighbours: Hf has 8 Co at 2.71 Å and 6 Hf at 3.13 Å. Co has 8 Hf at 2.71 Å and 6 Co at 3.13 Å.", "Formation energy: −0.391 eV per atom, from hcp Hf (space group P6_3/mmc) and ferromagnetic hcp Co (space group P6_3/mmc).", "Magnetism: undecided, since the lowest states are too close to rank with confidence. One has opposed spins and no net moment, and the results here are for another, which is ferromagnetic, with a net moment of 0.90 μB per formula unit (μ₀M = 0.342 T). The moments within atomic spheres, whose radii are about 0.4 of each atom's shortest bond and so grow with it, are Hf −0.04, Co 1.02 μB.", "This is the lowest state found from seven collinear starts. On the structure relaxed from parallel spins, rougher runs with fewer k-points give the states these energies in meV per Co, by the share of Co–Co pairs that are opposed: parallel, 0; 1/6 at 3.13 Å, +8.7; all at 3.13 Å (0.7 μB on Co), +20; half at 3.13 Å (0.6 μB on Co), +26. With each relaxed and with the full k-points, the best other state lies 0.6 meV per Co higher. The best other state turns over less often than the simplest orders do, as with two layers up and two down, or unevenly, as with one spin in four. The lowest of those simplest orders lies at +21 meV per Co with the full k-points. The list leaves out further states, from +30 up.", "Band gap (revPBE+D3): none, so it is a metal. The density of states at the Fermi level, averaged over about 0.1 eV, is 0.65 per eV per atom. Its spin polarisation is 22%, in favour of the majority spin."]}, "run_times": {"this_calculation": ["revPBE+D3 single point, 9 runs: from 1 s (2 atoms, 250 k-points, spin-polarised) to 97 s (8 atoms, 1,728 k-points, spin-polarised) on 4 vCPUs, summing to 2.5 min.", "revPBE+D3 relaxation, 5 runs (spin-polarised): from 10 s (2 atoms, 2,916 k-points, 4 steps) to 1.8 min (8 atoms, 288 k-points, 6 steps) on 4 vCPUs, summing to 3.6 min.", "revPBE+D3 relaxation (8 atoms, 1,728 k-points, spin-polarised, 4 steps): 50 s on 16 vCPUs (AMD EPYC).", "revPBE+D3 single point with band energies (2 atoms, 6,912 k-points, bands at 231 k-points, spin-polarised): 12 s on 4 vCPUs (Intel Xeon).", "s-dftd3, D3 dispersion energies at several volumes (2 atoms): 1 s on 4 vCPUs (AMD EPYC).", "Together these used 39 vCPU-minutes."]}}